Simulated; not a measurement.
{"formula": "ZrPd6Au5", "space_group": "Cmmm", "property": "optical response and colour of a metal", "method": {"name": "r²SCAN", "program": "dft", "known_error": "In our tests on 21 metals, its reflectance near 633 nm missed the measured one by 4 percentage points in the median, but by 19 to 28 in copper, TiN and AuAl₂, and in an earlier test by 38 in VN."}, "notes": ["The spectrum is that of independent particles, without local fields or spin–orbit coupling. The free electrons' damping isn't calculated, but taken as 0.1 eV. The transitions between bands are smeared by 0.1 eV, and their lifetimes, which would smooth peaks and dips, are left out.", "A reflectance is a flat surface's at normal incidence, and the colour is that of its mirror reflection in daylight. They and ε are means over polarisations. The film is free-standing and has that mean ε, and the sunlight is AM1.5G. The sphere is far smaller than the wavelength, and a value for a range is a mean over photon energy.", "r²SCAN puts the filled d bands of Au too high, so any transitions from them begin too low, in a true metal by some tenths of an eV.", "The lowest plasmon is taken as the first energy at which ε₁ rises through zero with an ε₂ under 2, or under 5 if that zero is sharp."], "structure": {"cell": {"a": 4.12, "b": 12.295, "c": 7.747}, "sites": [["Zr", "2a", 0, 0, 0], ["Pd", "4l", 0, 0.5, 0.243], ["Pd", "8n", 0, 0.1648, 0.2477], ["Au", "2d", 0, 0, 0.5], ["Au", "4i", 0, 0.3327, 0], ["Au", "4j", 0, 0.3353, 0.5]], "relaxed_in": "r²SCAN", "starting_structure": "a calculated one from the Alexandria database"}, "values": {"unscreened_plasma_energy_of_free_electrons_eV": 4.6, "least_unscreened_plasma_energy_over_polarisations_eV": 4.42, "polarisation_of_plasmon_and_onset": "none, as they are those of the mean ε", "lowest_plasmon_eV": null, "interband_onset_eV": null, "reflectance_percent": {"450 nm": 59, "550 nm": 59, "633 nm": 58, "650 nm": 58}, "permittivity_at_633_nm": {"ε1": -0.87, "ε2": 26}, "interband_ε2": {"0.5 eV": 56, "0.75 eV": 47, "1 eV": 29, "1.25 eV": 28, "1.5 eV": 29, "2 eV": 25, "3 eV": 14, "5 eV": 5.6}, "plasmonic_quality_−ε1/ε2_at_633_nm": 0.03, "colour_CIELAB": {"L*": 81, "a*": 0, "b*": 0, "C*": 0}, "sunlight_absorbed_by_an_opaque_piece_percent": 38, "daylight_through_a_10_nm_film_percent": 18, "width_of_hyperbolic_range_eV": 0.0, "absorption_of_a_small_sphere_in_water_um2_per_um3": {"400 to 700 nm": 14, "700 to 1350 nm": 4.9}, "mean_interband_ε2_from_800_to_2500_nm": 36}, "ground_state": {"method": "r²SCAN", "program": "dft", "energy_above_hull_meV_per_atom": 0, "magnetic_order": "none"}, "notes_on_the_results": {"notes": ["The free electrons' plasma energy is 4.60 eV (4.8 along a, 4.4 along b and 4.6 along c). The mean ε₁ first rises through zero at 1.29 eV, but with an ε₂ of 29 that is too damped to count as a plasmon. The mean ε has no plasmon up to 24 eV.", "The mean ε₂ of the transitions between bands is already over 1 at 0.3 eV, the lowest energy that is looked at, so no onset is given.", "At 633 nm, by axis, ε is −1.2 + 31i along a, 0.11 + 26i along b and −1.6 + 21i along c. Depending on the polarisation, it reflects 61% along a, 58% along b and 56% along c, a contrast of 5 points.", "The absorption of a small sphere of it in water has no strong, clear peak between 0.5 and 5 eV, but rises to 90 μm² per μm³ by 5 eV. The sphere's plasmon needs ε₁ near −3.5 and a small ε₂.", "From 1.14 eV to 1.96 eV, ε₁ is negative for one polarisation and positive for another, and that is the widest of several such stretches. But to count as hyperbolic it has to be larger in size than ε₂ in both, and no such range is 0.05 eV wide. Within that stretch it comes nearest at 1.51 eV, where ε is 5.4 + 30i along a, −1.8 + 28i along b and −5.3 + 31i along c."]}, "run_times": {"this_property": ["r²SCAN single point with independent-particle optics (12 atoms, 324 k-points, 204 bands, k·p interpolation between the k-points): 3.7 min on 4 vCPUs (AMD EPYC)."]}}